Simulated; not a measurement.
{"material": "amorphous SiO₂/largely crystalline HfO₂ with an oxide layer of 75% Pm and 25% Mg", "family": "dipole layers between amorphous silica and largely crystalline hafnia", "design": {"dopant": "Pm", "codopant": "Mg", "share": 25}, "added_cations_1e14_per_cm2": {"Mg": 1.81, "Pm": 5.44}, "method": "Learned potentials made this structure. NEP89 quenched the two films, and PET-MAD relaxed them, and then, with every mass set to 25 u, melted the middle of the stack at 5000 K, held it at 3200 K for 4.5 ps, cooled it to 1400 K in 9 ps and then to 100 K, and relaxed it. r²SCAN in our DFT code at 500 eV (PAW, Γ point, dipole correction) then relaxed it for up to 12 steps, towards 0.12 eV/Å. Atoms tagged 0 stayed where the potentials put them, and those tagged 2 moved as one body. The undoped stacks' and crystalline oxides' values were calculated beforehand in our DFT code, with the same PAW files. A threshold shift is the vacuum step of a blank, which is the same stack with a layer of HfO₂, less this stack's. The learned potential is poor for open 4f shells, so it melted La in place of Pm, and only the DFT relaxation tells the two apart. There Pm is trivalent, with its 4f electrons held in the core, so their levels are left out of the gap.", "check_against_measurements": "This method missed its check: for six elements, differences between mean shifts were 0.32 V off, where 0.25 was allowed and predicting no change gives 0.44. That supports a large change's direction, and not its size. The other quantities are unchecked. No measured shift was compared for Pm.", "limits": "There is no silicon channel, gate metal or fixed charge, and the layer was put at the interface by hand. The potentials have no explicit long-range electrostatics. PET-MAD's energies favour large dipoles more than r²SCAN's do, so it probably exaggerates differences between layers. The slab's free faces can set its gap. The melt's height is fixed by an assumed volume for each oxide, which the added thickness mostly repeats.", "note": "This is one small glass. Its step scatters from glass to glass by 0.6 to 1.2 V, depending on the layer, so only the mean of many is a prediction. A state's shares are as our DFT code divides it among the atoms, and another division would give other shares.", "caution": "Some of these results are doubtful; see the notes after them.", "zero_of_the_shifts": "The blank only adds HfO₂ to HfO₂, which should shift nothing, yet its vacuum step lies 0.26 ± 0.05 V from that of the stack with no layer, for an unknown cause. So the zero of these shifts is unsure by about that much, and those from the blank were mostly more negative than the measured ones.", "threshold_shift_of_all_cells_V": {"mean": -0.619, "standard_error": 0.078, "cells": 128, "mean_from_the_stack_with_no_layer": -0.355}, "r2SCAN": {"vacuum_step_hafnia_less_silica_eV": -1.807, "slab_gap_eV": 3.621, "highest_filled_state_shares": {"O": 0.95, "Si": 0.04, "Hf": 0.0, "Pm": 0.0, "Mg": 0.01}, "lowest_empty_state_shares": {"O": 0.4, "Si": 0.0, "Hf": 0.59, "Pm": 0.01, "Mg": 0.0}, "threshold_shift_V": 1.073, "largest_force_left_eV_per_angstrom": 0.072, "dopants": {"Mg": {"effective_coordination_number": 4.34, "oxygen_bond_angstrom": 2.009, "share_of_its_oxygens_on_Si": 0.86, "share_of_its_oxygens_on_Hf": 0.29}, "Pm": {"effective_coordination_number": 5.38, "oxygen_bond_angstrom": 2.392, "share_of_its_oxygens_on_Si": 0.38, "share_of_its_oxygens_on_Hf": 0.67}}, "Si_O_Si_bridges": 42, "oxygens_on_one_Si": 12, "O_O_bonds": 0}, "structure_from_the_learned_potentials": {"cell_angstrom": [10.5, 10.5, 29.0], "elements": "O O Si O O O O O O O Si O O O Si Si O O Si Si O O Si Si O O Si O Si Si O Si Si Si Si Si O Si Si O Si O Si O O O O O Si O O O O O O Si O O O O O O O Si O O Si O O O O O O Hf Hf Hf O O O Hf O O O O O Hf O O O Hf Hf Hf O O O Hf O O O O O Hf O O O O O O O Hf O O O O Hf O Hf O O Hf Hf O O O Hf O O O O O Hf O Hf Hf Hf Hf O Hf O O O Hf O Hf O Pm O O Pm Pm Pm O O Pm O O O Mg Pm Mg O O O", "tags": "1010001011010010111101101000001110001111111110101111000010000010000101112211222121112211111212222121121221212212111112122111222222211112111222211111111111111111111", "positions_angstrom": [[7.647, 0.288, 14.482], [10.096, 2.97, 6.135], [0.838, 9.943, 11.456], [10.276, 7.886, 8.258], [8.275, 9.634, 7.615], [0.673, 5.413, 7.377], [7.726, 2.271, 9.821], [6.567, 9.819, 5.47], [1.159, 6.222, 9.775], [1.393, 8.505, 11.929], [7.968, 6.648, 6.484], [0.548, 8.843, 15.032], [10.433, 0.871, 7.68], [6.603, 4.826, 8.476], [9.091, 6.178, 13.519], [10.237, 1.318, 6.125], [1.483, 0.653, 12.36], [6.391, 1.421, 12.378], [6.791, 0.07, 13.156], [2.136, 5.351, 10.709], [8.426, 7.992, 5.628], [0.44, 2.874, 13.464], [4.516, 8.538, 13.758], [3.906, 7.888, 8.034], [3.42, 6.217, 11.094], [9.047, 0.356, 5.5], [1.273, 0.52, 8.51], [5.052, 3.951, 6.654], [8.095, 9.594, 6.002], [8.754, 8.41, 8.567], [3.983, 1.833, 11.094], [4.599, 7.278, 10.83], [3.195, 2.5, 9.867], [2.573, 0.771, 5.971], [4.541, 2.48, 7.105], [5.128, 10.182, 6.135], [7.781, 6.018, 14.417], [0.001, 3.885, 12.26], [8.672, 8.788, 11.689], [9.101, 7.418, 12.462], [6.637, 5.107, 10.129], [5.898, 4.089, 11.135], [1.438, 1.591, 13.703], [2.704, 4.013, 10.051], [1.201, 4.944, 11.988], [2.347, 10.496, 7.406], [4.688, 8.08, 12.233], [4.578, 6.407, 7.885], [8.812, 3.405, 9.904], [10.01, 3.047, 11.0], [8.242, 4.901, 10.358], [7.276, 9.335, 12.256], [7.896, 7.128, 8.053], [5.435, 1.147, 6.817], [3.135, 2.264, 6.309], [9.962, 4.317, 7.097], [6.035, 6.602, 10.481], [4.354, 2.448, 8.712], [2.32, 7.533, 7.795], [6.473, 6.124, 6.127], [8.878, 5.3, 6.374], [1.109, 0.936, 5.29], [4.177, 8.284, 9.602], [0.96, 6.769, 8.27], [9.624, 3.639, 8.544], [4.681, 8.892, 7.02], [5.628, 5.337, 7.278], [1.891, 1.813, 9.236], [3.78, 10.468, 5.211], [8.496, 8.603, 10.115], [0.977, 0.903, 15.103], [0.985, 10.074, 9.827], [5.741, 5.94, 21.778], [6.996, 2.438, 23.36], [8.324, 8.755, 18.632], [3.363, 2.484, 19.5], [8.464, 5.942, 21.965], [5.742, 2.438, 21.778], [5.704, 0.689, 23.734], [3.754, 5.933, 15.567], [5.702, 7.694, 23.734], [9.762, 0.751, 20.165], [9.682, 5.905, 17.704], [6.858, 4.717, 18.629], [0.449, 4.19, 23.726], [9.58, 7.69, 22.253], [9.194, 4.69, 12.823], [9.695, 4.189, 20.133], [9.785, 7.86, 19.984], [2.055, 9.639, 16.015], [1.388, 7.638, 13.712], [6.998, 9.436, 23.36], [7.593, 8.548, 16.835], [3.216, 2.441, 21.974], [5.745, 9.435, 21.776], [9.579, 4.19, 22.252], [0.45, 0.689, 23.727], [1.802, 6.614, 19.179], [8.466, 9.439, 21.966], [4.52, 4.102, 20.148], [7.17, 1.376, 17.233], [4.328, 7.693, 22.264], [2.623, 4.276, 15.995], [8.146, 7.688, 23.783], [2.891, 4.19, 23.786], [1.974, 9.318, 18.11], [5.703, 4.192, 23.735], [1.817, 3.674, 19.21], [8.143, 4.19, 23.778], [1.741, 9.439, 23.36], [3.457, 0.611, 16.178], [0.449, 7.69, 23.727], [3.009, 9.04, 14.188], [2.876, 6.349, 13.895], [3.198, 7.658, 18.292], [8.72, 3.261, 15.351], [0.222, 2.521, 19.538], [0.492, 5.934, 21.77], [4.438, 2.529, 17.851], [1.742, 5.938, 23.358], [6.998, 5.94, 23.359], [5.158, 7.68, 14.971], [4.337, 7.664, 20.137], [2.919, 2.183, 13.944], [9.579, 0.691, 22.254], [3.214, 9.442, 21.974], [2.89, 0.691, 23.789], [3.215, 5.942, 21.972], [0.489, 2.438, 21.772], [8.145, 0.689, 23.781], [4.33, 0.691, 22.265], [10.156, 2.54, 17.661], [5.589, 5.844, 19.58], [0.664, 9.865, 19.577], [5.465, 9.417, 19.706], [4.331, 4.192, 22.263], [9.924, 9.844, 18.006], [3.837, 2.592, 15.864], [4.571, 0.747, 20.104], [0.491, 9.435, 21.772], [8.462, 2.439, 21.966], [1.743, 2.44, 23.358], [2.888, 7.69, 23.787], [0.014, 5.99, 19.489], [10.478, 6.243, 14.358], [9.202, 0.988, 16.124], [7.203, 10.23, 19.302], [4.684, 9.139, 17.928], [7.007, 6.278, 16.574], [6.978, 3.601, 13.913], [5.83, 10.319, 16.221], [2.661, 7.546, 16.36], [5.394, 2.093, 14.809], [6.739, 2.412, 19.101], [1.786, 1.069, 19.585], [9.766, 9.955, 11.9], [5.265, 10.056, 13.705], [5.981, 2.233, 10.559], [0.067, 4.374, 16.139], [4.418, 1.441, 12.965], [5.386, 4.762, 15.405], [6.822, 7.517, 19.342], [4.624, 6.23, 17.765]]}, "structure_after_r2SCAN": {"cell_angstrom": [10.5, 10.5, 29.0], "elements": "O O Si O O O O O O O Si O O O Si Si O O Si Si O O Si Si O O Si O Si Si O Si Si Si Si Si O Si Si O Si O Si O O O O O Si O O O O O O Si O O O O O O O Si O O Si O O O O O O Hf Hf Hf O O O Hf O O O O O Hf O O O Hf Hf Hf O O O Hf O O O O O Hf O O O O O O O Hf O O O O Hf O Hf O O Hf Hf O O O Hf O O O O O Hf O Hf Hf Hf Hf O Hf O O O Hf O Hf O Pm O O Pm Pm Pm O O Pm O O O Mg Pm Mg O O O", "tags": "1010001011010010111101101000001110001111111110101111000010000010000101112211222121112211111212222121121221212212111112122111222222211112111222211111111111111111111", "positions_angstrom": [[7.575, 0.405, 14.462], [10.096, 2.97, 6.135], [0.764, 10.138, 11.471], [10.276, 7.886, 8.258], [8.275, 9.634, 7.615], [0.673, 5.413, 7.377], [7.701, 2.356, 9.828], [6.567, 9.819, 5.47], [1.166, 6.257, 9.78], [1.305, 8.719, 11.998], [7.968, 6.648, 6.484], [0.43, 9.267, 14.941], [10.433, 0.871, 7.68], [6.603, 4.826, 8.476], [8.976, 6.398, 13.489], [10.237, 1.318, 6.125], [1.361, 0.897, 12.35], [6.388, 1.606, 12.361], [6.748, 0.236, 13.113], [2.154, 5.406, 10.714], [8.426, 7.992, 5.628], [0.316, 3.142, 13.491], [4.424, 8.712, 13.702], [3.906, 7.888, 8.034], [3.462, 6.249, 11.068], [9.047, 0.356, 5.5], [1.273, 0.52, 8.51], [5.052, 3.951, 6.654], [8.095, 9.594, 6.002], [8.754, 8.41, 8.567], [3.962, 1.891, 11.075], [4.601, 7.354, 10.823], [3.168, 2.537, 9.844], [2.573, 0.771, 5.971], [4.541, 2.48, 7.105], [5.128, 10.182, 6.135], [7.611, 6.203, 14.309], [-0.077, 4.099, 12.235], [8.611, 8.984, 11.644], [9.041, 7.668, 12.491], [6.659, 5.187, 10.119], [5.979, 4.188, 11.207], [1.345, 1.888, 13.656], [2.695, 4.054, 10.053], [1.204, 5.053, 11.99], [2.347, 10.496, 7.406], [4.65, 8.216, 12.194], [4.578, 6.407, 7.885], [8.798, 3.474, 9.897], [9.968, 3.17, 11.028], [8.265, 5.001, 10.291], [7.199, 9.525, 12.167], [7.896, 7.128, 8.053], [5.435, 1.147, 6.817], [3.135, 2.264, 6.309], [9.962, 4.317, 7.097], [6.043, 6.675, 10.481], [4.354, 2.448, 8.712], [2.32, 7.533, 7.795], [6.473, 6.124, 6.127], [8.878, 5.3, 6.374], [1.109, 0.936, 5.29], [4.178, 8.333, 9.581], [0.96, 6.769, 8.27], [9.624, 3.639, 8.544], [4.681, 8.892, 7.02], [5.628, 5.337, 7.278], [1.878, 1.851, 9.192], [3.78, 10.468, 5.211], [8.47, 8.65, 10.098], [0.884, 1.266, 15.09], [0.98, 10.133, 9.848], [5.434, 6.415, 21.553], [6.689, 2.913, 23.134], [8.009, 9.183, 18.438], [3.055, 2.961, 19.301], [8.157, 6.417, 21.739], [5.435, 2.914, 21.552], [5.397, 1.164, 23.509], [3.533, 6.19, 15.482], [5.395, 8.17, 23.508], [9.454, 1.21, 19.944], [9.488, 6.194, 17.452], [6.587, 5.131, 18.395], [0.142, 4.666, 23.5], [9.273, 8.165, 22.027], [9.128, 4.961, 12.726], [9.392, 4.641, 19.924], [9.505, 8.298, 19.733], [1.967, 10.078, 15.877], [1.257, 7.915, 13.791], [6.691, 9.912, 23.134], [7.275, 8.813, 16.688], [2.909, 2.916, 21.748], [5.437, 9.91, 21.55], [9.271, 4.665, 22.026], [0.143, 1.165, 23.501], [1.547, 7.003, 18.982], [8.159, 9.914, 21.74], [4.207, 4.59, 19.934], [6.961, 1.798, 16.984], [4.021, 8.168, 22.038], [2.367, 4.561, 15.842], [7.838, 8.163, 23.557], [2.583, 4.665, 23.56], [1.714, 9.714, 17.931], [5.395, 4.668, 23.509], [1.509, 4.141, 18.995], [7.836, 4.665, 23.552], [1.434, 9.914, 23.134], [3.423, 1.005, 16.01], [0.141, 8.165, 23.501], [2.959, 9.322, 14.138], [2.795, 6.647, 13.771], [2.926, 8.034, 18.082], [8.57, 3.509, 15.104], [-0.082, 2.971, 19.335], [0.185, 6.409, 21.544], [4.232, 2.983, 17.704], [1.435, 6.413, 23.133], [6.69, 6.415, 23.134], [5.043, 7.829, 14.916], [4.022, 8.116, 19.917], [2.834, 2.49, 13.807], [9.272, 1.166, 22.028], [2.907, 9.918, 21.748], [2.582, 1.166, 23.563], [2.907, 6.417, 21.747], [0.182, 2.913, 21.546], [7.838, 1.164, 23.556], [4.023, 1.166, 22.039], [9.919, 2.928, 17.457], [5.358, 6.283, 19.374], [0.355, 10.314, 19.338], [5.136, 9.873, 19.472], [4.023, 4.668, 22.037], [9.597, 10.298, 17.792], [3.784, 3.01, 15.662], [4.27, 1.215, 19.879], [0.184, 9.91, 21.546], [8.155, 2.914, 21.74], [1.436, 2.915, 23.132], [2.581, 8.165, 23.561], [-0.256, 6.409, 19.244], [10.329, 6.489, 14.388], [9.014, 1.406, 15.957], [6.851, 10.683, 19.004], [4.399, 9.544, 17.681], [6.725, 6.621, 16.355], [6.818, 3.864, 13.745], [5.686, 10.697, 16.061], [2.373, 7.809, 16.172], [5.331, 2.339, 14.633], [6.358, 2.826, 18.784], [1.49, 1.52, 19.365], [9.674, 10.179, 11.815], [5.221, 10.216, 13.663], [5.954, 2.317, 10.536], [-0.117, 4.649, 15.986], [4.364, 1.602, 12.944], [5.104, 4.896, 15.293], [6.542, 7.98, 19.256], [4.421, 6.643, 17.558]]}, "notes_on_the_results": {"known_limit": "Where our DFT code holds a lanthanide's 4f shell in the core, it uses pslibrary's PAW files with an added f projector. That projector was set by agreement with VASP, so a repeat in VASP isn't wholly independent. "}, "run_times": ["melt and quench of 2 cells with the learned potential PET-MAD, 64 runs (163 atoms): 2,687 to 6,973 s each on 4 vCPUs (AMD EPYC, Intel Xeon).", "r²SCAN relaxation in our DFT code, 128 runs (163 atoms): 160 to 1,145 s each on 16 vCPUs (AMD EPYC, Intel Xeon).", "HSE06 single point in our DFT code, 4 runs (163 atoms): 549 to 961 s each on 16 vCPUs (AMD EPYC, Intel Xeon)."]}